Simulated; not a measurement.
{"title": "On ScF₃(100) at its sixfold site, one Sc atom takes 1 Cl in exchange for the surface's halide", "sort": "ligand exchange", "process": "A model of a step in thermal atomic layer etching. Materials and reagents are varied systematically, so this pair needn't be a known or workable etch.", "surface": "ScF₃(100) at its sixfold site. The reacting atom is one of the top Sc atoms, chosen for its bonds to F. It starts with 6 F as neighbours, of which 1 F is terminal.", "notation": "Each energy is that of its equation's right side less the left, so it's negative where energy is released. What isn't in square brackets is a gas.", "series": [{"series": "On fluorides and fluorinated surfaces, a metal atom takes 1 Cl in exchange for the surface's halide", "what_changes": "the surface", "here": "ScF₃(100) at its sixfold site"}, {"series": "On ScF₃(100) at its sixfold site, one Sc atom takes 1 of an anionic ligand in exchange for the surface's halide", "what_changes": "the ligand", "here": "Cl"}, {"series": "On ScF₃(100) at its sixfold site, one Sc atom takes one Cl after another", "what_changes": "their number", "here": 1}], "method": {"slab": "The slab was cut from the crystal, at r²SCAN+rVV10's lattice, as a stoichiometric and nonpolar one whose ending the learned potential PET-MAD chose. Both its sides were relaxed in r²SCAN+rVV10 before its lowest atoms were held. For this record DFT relaxed all but the 35 held atoms of the slab's 120 (Sc₃₀F₉₀), in a periodic cell of 12.72 by 12.72 Å at 90° (1.62 nm²) that is 32.5 Å high.", "dft": "Plane-wave PAW DFT in our DFT code, with a cutoff of 570 eV (around which the plane waves fade out), the Γ point alone, Gaussian smearing of 0.02 eV and a dipole correction. Each gas is one molecule in a box, at the same cutoff. Structures were converged on r²SCAN+rVV10's own forces, to 0.03 eV/Å unless a doubt says otherwise, by our optimiser, in which a learned potential only chooses the next point. Each energy is then a single point with a search for lower electronic states, magnetic ones included. The values in HSE06-D3(BJ), rev-vdW-DF2, RPBE and ωB97M-V are such single points on r²SCAN+rVV10's structures, and not those methods' own minima or saddles. RPBE has no dispersion term, so can put a state that dispersion binds, as it does a large adsorbed molecule, far too high.", "search": "Each changed surface was searched with the potential PET-MAD-S 1.6, learned from r²SCAN without spin, with D3(BJ) added, in 144 to 672 relaxations from random starts, short hot dynamics, ligands placed anew and hops of anions. Only forms in which every ligand is whole and bonded to the reacting atom, and no other metal atom has moved by over 1.6 Å, were counted. Those counts include a deeper search, from new starts and with more moves of anions, for the surface without its Sc atom and 3 F. The vacancy was also searched without the limit on moves, which gained 0.1 eV at most. Molecules' shapes and spins were searched with the learned potential OrbMol-v2. DFT relaxed the lowest one or few of each, and its own lowest is given. A lower form may exist.", "crystal": "The bulk crystal is ScF₃ in the space group Pm-3m, relaxed in r²SCAN+rVV10, with a 5×5×5 mesh of k-points."}, "known_errors": ["This sort missed our check against the temperatures at which chlorosilanes and TiCl₄ begin to etch fluoride powders, which tests only an order. Over 17 cases, the energy of an atom's whole removal from one flat face in r²SCAN+rVV10 put 28 of 38 like pairs (74%) in the measured order, where the mark was 75% and chance gives 50%. Those cases rest on seven slabs, and no other ligand or sort of surface was tested.", "A search with twice the effort and another seed led DFT to a form of one of the changed surfaces over 0.1 eV lower in 11 of 46 repeated cases (by up to 1.33 eV). Those repeats were made without any deeper search. On halides, slabs with 1.5 to 2.1 times the atoms changed 12 cases' energies by 0.076 eV on average (2.1% of their mean size), and by at most 0.22. VASP, on the same structures and where it found the same total moments, changed 26 cases' energies by 0.035 eV on average (1.3% of their mean size), and by at most 0.18. A finer k-mesh changed 24 cases' energies by 0.007 eV on average (0.2% of their mean size), and by at most 0.08.", "With two or more ligands on the atom, one search alone can miss a far lower form. ", "Molecules and crystals passed our check of the changes between like cases, against measured or tabulated enthalpies, which include the vibrations that these energies lack. r²SCAN+rVV10's mean errors, with their shares of the enthalpies' mean size, were 0.17 eV (5%) for 19 sublimations of halides, 0.10 eV (9%) for 13 gaseous dimers and adducts, 0.31 eV (33%) for 9 gas reactions that each exchange two to four F for Cl (half of it from InF₃ alone) and 0.33 eV (35%) for 4 reactions that form gaseous acetylacetonates. In the first two groups its values mostly lie above the enthalpies. On r²SCAN+rVV10's structures the four shares were 4, 8, 50 and 52% in HSE06-D3(BJ); 11, 10, 39 and 46% in rev-vdW-DF2; 43, 42, 41 and 53% in RPBE; 4, 5, 35 and 24% in ωB97M-V.", "Energies are electronic ones, extrapolated to no smearing, with no zero-point, thermal or entropy terms and no spin–orbit coupling. They hold for this slab and coverage, and the slab's size wasn't varied for this case.", "These are differences between minima. No barrier was calculated, nor any decomposition of the ligands, and each gas is the one written molecule, though some would condense or form larger ones."], "doubts": ["Some of these results are doubtful; see the notes after them."], "values": [{"quantity": "energy to take up the last ligand from its acid", "definition": "[the starting surface] + HCl → [the surface with 1 Cl on its Sc atom and 1 F fewer] + HF", "eV": {"r²SCAN+rVV10": 0.04, "HSE06-D3(BJ)": 0.04, "rev-vdW-DF2": 0.13, "RPBE": 0.32, "ωB97M-V": -0.02}, "agreement": "The 4 methods with dispersion lie on both sides of zero, and span 0.15 eV. RPBE, without dispersion, has the same sign as r²SCAN+rVV10."}, {"quantity": "energy for the atom to leave with its ligands", "definition": "[the surface with 1 Cl on its Sc atom and 1 F fewer] → [the surface without its Sc atom and 3 F] + ScF₂Cl", "eV": {"r²SCAN+rVV10": 4.63, "HSE06-D3(BJ)": 5.09, "rev-vdW-DF2": 4.37, "RPBE": 4.01, "ωB97M-V": 4.71}, "agreement": "The 4 methods with dispersion agree on the sign, and span 0.72 eV, or 16% of r²SCAN+rVV10's value. RPBE, without dispersion, has the same sign as r²SCAN+rVV10."}, {"quantity": "energy for the atom to leave as its plain halide", "definition": "[the starting surface] → [the surface without its Sc atom and 3 F] + ScF₃", "eV": {"r²SCAN+rVV10": 4.58, "HSE06-D3(BJ)": 5.08, "rev-vdW-DF2": 4.35, "RPBE": 4.2, "ωB97M-V": 4.59}, "agreement": "The 4 methods with dispersion agree on the sign, and span 0.73 eV, or 16% of r²SCAN+rVV10's value. RPBE, without dispersion, has the same sign as r²SCAN+rVV10."}, {"quantity": "energy of the whole removal from this site", "definition": "[the starting surface] + HCl → [the surface without its Sc atom and 3 F] + ScF₂Cl + HF", "eV": {"r²SCAN+rVV10": 4.67, "HSE06-D3(BJ)": 5.13, "rev-vdW-DF2": 4.5, "RPBE": 4.33, "ωB97M-V": 4.69}, "agreement": "The 4 methods with dispersion agree on the sign, and span 0.63 eV, or 13% of r²SCAN+rVV10's value. RPBE, without dispersion, has the same sign as r²SCAN+rVV10."}, {"quantity": "energy of the whole removal from the bulk crystal", "definition": "[one Sc atom's share of the bulk crystal] + HCl → ScF₂Cl + HF", "eV": {"r²SCAN+rVV10": 3.86, "HSE06-D3(BJ)": 3.75, "rev-vdW-DF2": 3.43, "RPBE": 2.62, "ωB97M-V": 3.89}, "agreement": "The 4 methods with dispersion agree on the sign, and span 0.46 eV, or 12% of r²SCAN+rVV10's value. RPBE, without dispersion, has the same sign as r²SCAN+rVV10."}, {"quantity": "energy to take up the last ligand from another reagent", "definition": "[the starting surface] + SiCl₄ → [the surface with 1 Cl on its Sc atom and 1 F fewer] + SiFCl₃", "eV": {"r²SCAN+rVV10": -0.5, "HSE06-D3(BJ)": -0.39, "rev-vdW-DF2": -0.35, "RPBE": -0.14, "ωB97M-V": -0.54}, "agreement": "The 4 methods with dispersion agree on the sign, and span 0.19 eV, or 38% of r²SCAN+rVV10's value. RPBE, without dispersion, has the same sign as r²SCAN+rVV10."}, {"quantity": "energy of the whole removal from this site by that reagent", "definition": "[the starting surface] + SiCl₄ → [the surface without its Sc atom and 3 F] + ScF₂Cl + SiFCl₃", "eV": {"r²SCAN+rVV10": 4.13, "HSE06-D3(BJ)": 4.69, "rev-vdW-DF2": 4.02, "RPBE": 3.87, "ωB97M-V": 4.17}, "agreement": "The 4 methods with dispersion agree on the sign, and span 0.67 eV, or 16% of r²SCAN+rVV10's value. RPBE, without dispersion, has the same sign as r²SCAN+rVV10."}], "states": {"about": "All of these are r²SCAN+rVV10's, unless a key names another method. An atom's number is its place in the cell, and a bonded neighbour is any atom within about 1.3 times the sum of the covalent radii. A slab's gap and edges are those of the whole thin slab at its k-points, surface states and underside included, so they aren't the material's own. Where a molecule has no bound empty level, its LUMO is a state of its box. The dipole is the whole cell's, and is positive where its positive end is on top. Numbers differ from state to state. Positions are those of the reacting atom, its ligands and their bonded neighbours, or of the atoms around a vacancy, with the vacuum along +z.", "each": [{"state": "the starting surface", "formula": "Sc₃₀F₉₀", "bonded_neighbours_Å": {"Sc30": "F115 1.83, F93 2.07, F106 2.07, F110 2.07, F92 2.07, F90 2.15"}, "bonds_that_tie_it_to_the_surface_Å": {"Sc30": [2.07, 2.07, 2.07, 2.07, 2.15]}, "bader_charges_e": {"Sc30": 2.25}, "gap_eV": {"r²SCAN+rVV10": 5.96, "HSE06-D3(BJ)": 7.66}, "band_edges_from_the_vacuum_eV": {"r²SCAN+rVV10": {"highest_filled": -10.08, "lowest_empty": -4.12}, "HSE06-D3(BJ)": {"highest_filled": -11.18, "lowest_empty": -3.52}}, "dipole_e_Å": 0.01, "positions_Å": "Sc30 0.02 -0.01 16.37; F90 0.09 -0.13 14.22; F92 -1.93 0.63 16.08; F93 -0.62 -1.97 16.28; F106 1.97 -0.67 16.30; F110 0.68 1.93 16.11; F115 -0.08 0.12 18.19"}, {"state": "the surface with 1 Cl on its Sc atom and 1 F fewer", "formula": "Sc₃₀ClF₈₉", "other_starts_relaxed_by_dft_lie_higher_by_eV": [0.06, 0.12, 0.15], "bonded_neighbours_Å": {"Sc30": "F92 2.02, F90 2.03, F93 2.03, F114 2.03, F106 2.11, Cl120 2.51"}, "bonds_that_tie_it_to_the_surface_Å": {"Sc30": [2.02, 2.03, 2.03, 2.03, 2.11]}, "ligands'_bonds_to_metal_atoms_Å": ["Cl: Cl120–Sc23 2.66, Cl120–Sc30 2.51"], "rise_from_its_starting_place_Å": -0.3, "bader_charges_e": {"Sc30": 2.25, "Cl120": -0.7}, "gap_eV": {"r²SCAN+rVV10": 4.98, "HSE06-D3(BJ)": 6.32}, "band_edges_from_the_vacuum_eV": {"r²SCAN+rVV10": {"highest_filled": -8.89, "lowest_empty": -3.91}, "HSE06-D3(BJ)": {"highest_filled": -9.6, "lowest_empty": -3.28}}, "dipole_e_Å": 0.19, "positions_Å": "Sc23 -3.61 1.19 15.91; Sc30 -0.16 0.04 16.07; F90 0.43 -0.23 14.16; F92 -1.80 0.61 15.04; F93 -0.66 -1.92 16.22; F106 1.81 -0.61 16.44; F114 0.65 1.90 16.17; Cl120 -1.87 0.59 17.83"}, {"state": "HCl", "formula": "HCl", "bonded_neighbours_Å": {"H1": "Cl2 1.28"}, "bader_charges_e": {"H1": 0.29, "Cl2": -0.29}}, {"state": "HF", "formula": "HF", "bonded_neighbours_Å": {"H1": "F2 0.92"}, "bader_charges_e": {"H1": 0.72, "F2": -0.72}}, {"state": "the surface without its Sc atom and 3 F", "formula": "Sc₂₉F₈₇", "other_starts_relaxed_by_dft_lie_higher_by_eV": [0.13, 0.51, 0.78], "bonded_neighbours_Å": {"F88": "Sc20 1.85", "F90": "Sc23 2.02, Sc24 2.17", "F111": "Sc27 1.95, Sc17 2.05", "Sc27": "F111 1.95, F102 2.03, F103 2.04, F97 2.08, F108 2.09, F96 2.12", "Sc21": "F63 1.96, F104 2.03, F92 2.07, F105 2.10, F107 2.10, F91 2.10", "Sc28": "F110 1.83, F106 2.11, F83 2.11, F103 2.11, F99 2.13, F104 2.16", "Sc24": "F72 1.96, F108 2.04, F98 2.06, F91 2.09, F97 2.09, F90 2.17", "Sc17": "F51 1.96, F81 2.00, F82 2.02, F80 2.03, F73 2.05, F111 2.05"}, "gap_eV": {"r²SCAN+rVV10": 5.52, "HSE06-D3(BJ)": 7.12}, "dipole_e_Å": 1.14, "positions_Å": "Sc17 3.83 -1.26 11.92; Sc21 11.31 -4.97 15.66; Sc24 7.96 -2.74 15.91; Sc27 4.99 -1.30 15.62; Sc28 2.59 -4.58 16.35; F88 0.06 -0.02 14.17; F90 8.70 -0.74 16.27; F111 3.99 -1.08 13.96"}, {"state": "ScF₂Cl", "formula": "ScClF₂", "bonded_neighbours_Å": {"Sc1": "F3 1.83, F2 1.83, Cl4 2.30"}, "bader_charges_e": {"Sc1": 2.11, "F2": -0.7, "F3": -0.7, "Cl4": -0.7}, "homo_lumo_gap_eV": {"r²SCAN+rVV10": 4.75, "HSE06-D3(BJ)": 5.66}, "positions_Å": "Sc1 7.93 7.53 8.22; F2 8.02 6.70 6.59; F3 6.69 6.91 9.41; Cl4 9.31 9.30 8.74"}, {"state": "ScF₃", "formula": "ScF₃", "bonded_neighbours_Å": {"Sc1": "F3 1.84, F4 1.84, F2 1.84"}, "bader_charges_e": {"Sc1": 2.16, "F4": -0.72}}, {"state": "SiCl₄", "formula": "SiCl₄", "bonded_neighbours_Å": {"Si1": "Cl3 2.02, Cl2 2.02, Cl5 2.02, Cl4 2.02"}, "bader_charges_e": {"Si1": 3.03, "Cl5": -0.76}}, {"state": "SiFCl₃", "formula": "SiCl₃F", "bonded_neighbours_Å": {"Si1": "F2 1.57, Cl3 2.01, Cl4 2.01, Cl5 2.01"}, "bader_charges_e": {"Si1": 3.14, "F2": -0.86, "Cl5": -0.76}}]}, "notes_on_the_results": {"doubts": ["In the surface without its Sc atom and 3 F, 3 atoms that lay over 6 Å from the site have moved by over 0.9 Å, so its energy includes a wider rearrangement, and may depend on the cell.", "Against the bulk crystal the vacancy costs 0.81 eV in r²SCAN+rVV10 but 1.38 in HSE06-D3(BJ), so its form may be peculiar to the former."]}, "run_times": ["r²SCAN+rVV10 relaxation in our DFT code, with the learned potential PET-MAD choosing the steps, 15 runs (116 to 120 atoms): 48 to 409 s each on 16 vCPUs (AMD EPYC, Intel Xeon).", "r²SCAN+rVV10 single point in our DFT code, with a search for lower electronic states, 15 runs (116 to 120 atoms): 88 to 465 s each on 16 vCPUs (AMD EPYC, Intel Xeon).", "search for low forms with the learned potential PET-MAD and D3(BJ), 5 runs (116 to 120 atoms): 842 to 8,216 s each on 16 vCPUs (AMD EPYC, Intel Xeon).", "search for low forms with the learned potential PET-MAD and D3(BJ) (120 atoms): 2,358 s on 32 vCPUs (AMD EPYC).", "rev-vdW-DF2 single point in our DFT code, with a search for lower electronic states, 4 runs (116 to 120 atoms): 53 to 92 s each on 16 vCPUs (AMD EPYC, Intel Xeon).", "RPBE single point in our DFT code, with a search for lower electronic states, 4 runs (116 to 120 atoms): 38 to 118 s each on 16 vCPUs (AMD EPYC, Intel Xeon).", "HSE06-D3(BJ) single point in our DFT code, with a search for lower electronic states (120 atoms): 24 s on one H100.", "ωB97M-V single point in our DFT code, with a search for lower electronic states, 2 runs (116 to 120 atoms): 48 to 54 s each on one H200.", "HSE06-D3(BJ) single point in our DFT code, with a search for lower electronic states, 2 runs (116 to 120 atoms): 559 to 710 s each on 16 vCPUs (Intel Xeon).", "ωB97M-V single point in our DFT code, with a search for lower electronic states, 2 runs (116 to 120 atoms): 2,511 to 4,051 s each on 16 vCPUs (Intel Xeon).", "search for a molecule's low forms with the learned potential OrbMol-v2, 6 runs (2 to 5 atoms): 9 to 18 s each on 8 vCPUs (AMD EPYC).", "r²SCAN+rVV10 relaxation of a molecule in our DFT code, with the learned potential OrbMol-v2 choosing the steps, 6 runs (2 to 5 atoms): 12 to 19 s each on 16 vCPUs (AMD EPYC).", "r²SCAN+rVV10 single point of a molecule in our DFT code, with a search for lower electronic states, 6 runs (2 to 5 atoms): 31 to 217 s each on 8 vCPUs (AMD EPYC, Intel Xeon).", "rev-vdW-DF2 single point of a molecule in our DFT code, with a search for lower electronic states, 6 runs (2 to 5 atoms): 18 to 80 s each on 8 vCPUs (AMD EPYC, Intel Xeon).", "RPBE single point of a molecule in our DFT code, with a search for lower electronic states, 6 runs (2 to 5 atoms): 9 to 42 s each on 8 vCPUs (AMD EPYC, Intel Xeon).", "HSE06-D3(BJ) single point of a molecule in our DFT code, with a search for lower electronic states, 6 runs (2 to 5 atoms): 17 to 137 s each on 8 vCPUs (AMD EPYC, Intel Xeon).", "ωB97M-V single point of a molecule in our DFT code, with a search for lower electronic states, 6 runs (2 to 5 atoms): 60 to 249 s each on 8 vCPUs (AMD EPYC, Intel Xeon).", "HSE06-D3(BJ) single point in our DFT code, with a search for lower electronic states (116 atoms): 19 s on one H200.", "r²SCAN+rVV10 single point of the bulk crystal in our DFT code, with a search for lower electronic states (4 atoms): 5 s on 16 vCPUs (AMD EPYC).", "rev-vdW-DF2 single point of the bulk crystal in our DFT code, with a search for lower electronic states (4 atoms): 4 s on 16 vCPUs (AMD EPYC).", "RPBE single point of the bulk crystal in our DFT code, with a search for lower electronic states (4 atoms): 5 s on 16 vCPUs (AMD EPYC).", "HSE06-D3(BJ) single point of the bulk crystal in our DFT code, with a search for lower electronic states (4 atoms): 13 s on one H200.", "ωB97M-V single point of the bulk crystal in our DFT code, with a search for lower electronic states (4 atoms): 16 s on one H200."]}